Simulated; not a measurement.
{"material": "a (110) superlattice of perovskite BaTiO₃ and BaSnO₃, with 2 and 2 planes of cations in turn, stress-free", "wanted": "its permittivity, soft modes and gap, as a capacitor's dielectric", "series": ["a (110) superlattice of perovskite BaTiO₃ and another oxide, with 2 and 2 planes of cations in turn, stress-free: that oxide changes", "a (hkl) superlattice of perovskite BaTiO₃ and BaSnO₃, with 2 and 2 planes of cations in turn, stress-free: the layers' plane changes", "a (110) superlattice of perovskite BaTiO₃ and BaSnO₃, stress-free: the number of planes of each changes"], "method": "Plane-wave PAW DFT in VASP 6.6.1 (a patched build, r10), at 0 K and without spin, in a neutral periodic cell, Ba₈Ti₄Sn₄O₂₄. It has a cutoff of 600 eV, mostly the GW potentials, a correction for Pulay stress, and 8 k-points, moved a quarter of a step off Γ. The learned potential PET-MAD searched for distortions from 34 shaken starts, and PBEsol relaxed its lowest 2 minima and went on from the lowest. Each functional relaxed the atoms and the lattice itself, and went on downhill wherever a vibration at Γ was unstable, alone or with a strain, whose stiffness was taken from the learned potential. So only distortions with this cell's period were tried. Force constants are by central differences: along all 117 directions in PBEsol, and along the soft and polar ones (15 in r²SCAN+rVV10 and 16 in the LDA) in the others, with PBEsol's between the rest. Optical permittivities and Born charges are by perturbation theory, which VASP doesn't have for meta-GGAs. So each permittivity that is labelled r²SCAN+rVV10 has that functional's structure and forces, but PBEsol's optical part and Born charges on that structure. For fields of 1 MV/cm, the atoms are relaxed at fixed strain under the field's forces on their zero-field Born charges, with the symmetry that the field leaves. Gaps are on a finer mesh through Γ. A hybrid's is for the r²SCAN+rVV10 structure, as PBEsol's gap there plus the hybrid's change from it on a coarse mesh. The dielectric-dependent hybrid is PBE0 with its share of exact exchange set to 1 over PBEsol's mean optical permittivity there.", "definitions": "Permittivities are relative and at fixed strain, for one domain with classical ions at 0 K, and have no part from moving walls, hopping defects or carriers. a, b and c are the conventional axes of the ideal perovskite structure, as this cell deforms them. Where it shears them, values along a, b and c are along the three perpendicular directions that lie nearest to them. A mean is a third of the trace. A numerical range is for every force constant being 0.1 eV/Å² stiffer or softer, and a permittivity is given as over a value where a direction that carries a dipole is too flat to resolve. The permittivity between two fields is the change in electric displacement over the change in field, each applied to the relaxed cell. An axis's soft mode is the lowest transverse vibration that gives at least a tenth of the ions' permittivity along it, or else the one that gives most. Where several give about a tenth, a slight change in the forces can change which that is. A negative frequency is an imaginary one. A polar distortion is one that allows a polarisation which the ions on their ideal sites wouldn't, and may be only a dopant's off-centring. Shifts are from the nearest ideal sites, less the anions' mean shift. Their polarisation has no part from the electrons, and includes that of the atoms that move around a dopant or vacancy, which isn't ferroelectricity. Space groups hold within 0.012 Å, and coordinations are Hoppe's effective ones. A cell's framework is the bonds of the cations on Ti's sites, up to 1.3 times each one's mean length. The cell counts as its phase while it keeps most of the ideal framework's bonds, gains few others, and keeps roughly its shape, so it may be tilted, distorted, or rebuilt around a dopant.", "known_errors": ["Against measurements, where the first method is judged by marks that were set beforehand. In these checks alone, a cell with any polar distortion counts as having a 1/ε of 0, since none of the measured crystals is ferroelectric.", "1/ε of titanates and KTaO₃ at room temperature, in r²SCAN+rVV10, PBEsol and the LDA: 5 values are off by a mean 46%, 61% and 32%, or with signs −43%, −61% and −12% (mark 20%). That misses. Scored again afterwards, with each polar cell's own permittivity: 5 values are off by a mean 36%, 42% and 32%, or with signs −33%, −41% and −12%.", "1/ε of rutile, titanates and BaZrO₃ under 50 K, in r²SCAN+rVV10, PBEsol and the LDA: 6 values are off by a mean 32%, 49% and 31%, or with signs −27%, −49% and −2.7% (mark 20%). That misses.", "1/ε between undoped oxides or their axes, in r²SCAN+rVV10, PBEsol and the LDA: 20 changes are off by 23%, 24% and 26% of their mean size (mark 50%); the sign is right in 20, 20 and 20 of 20 (mark 80%). That passes. Scored again afterwards, with each polar cell's own permittivity: 20 changes are off by 24%, 26% and 26% of their mean size; the sign is right in 20, 19 and 20 of 20.", "Whether a crystal, alloy or strained film is ferroelectric when cold, in r²SCAN+rVV10, PBEsol and the LDA: it's right in 17, 15 and 17 of 19 (mark 80%). That passes.", "SrTiO₃'s permittivity between ±1 MV/cm at room temperature, from a fit that is probably extrapolated, and which of two directions in rutile a field lowers more, in r²SCAN+rVV10, PBEsol and the LDA: 1 value is off by 39%, 54% and 17%, or with signs 39%, 54% and 17% (mark 30%); the sign is right in 1, 1 and 1 of 1 (mark 100%). That misses.", "Undoped oxides' soft modes at room temperature, in r²SCAN+rVV10, PBEsol and the LDA: 11 values are off by a mean 17%, 27% and 15%, or with signs −14%, −27% and −9% (mark 15%). That misses.", "Undoped oxides' lattice constants at room temperature, in r²SCAN+rVV10, PBEsol and the LDA: 12 values are off by a mean 0.2%, 0.3% and 1.2%, or with signs −0.2%, −0.3% and −1.2% (mark 0.5%). That passes.", "Undoped oxides' optical permittivity, which for the first method is PBEsol's on its structure, in r²SCAN+rVV10, PBEsol and the LDA: 7 values are off by a mean 15%, 16% and 15%, or with signs 15%, 16% and 15% (mark 10%). That misses.", "Undoped oxides' gaps, mostly optical ones, in HSE06, the dielectric-dependent hybrid, r²SCAN+rVV10, PBEsol and the LDA: 18 values are off by a mean 8%, 6%, 29%, 42% and 40%, or with signs −2.6%, 3.0%, −29%, −42% and −40% (mark 10%); 11 changes are off by 38%, 20%, 38%, 48% and 43% of their mean size (mark 50%); the sign is right in 10, 11, 10, 9 and 10 of 11 (mark 80%). That passes.", "No superlattice has a check against measurements.", "A ferroelectric cell's permittivity is that of one frozen domain. So a dopant or strain that makes it more polar can lower it here, and yet raise it at room temperature, by bringing the Curie point nearer. No such permittivity has a check against measurements.", "A finer k-mesh moved a soft mode's force constant by up to 0.1 eV/Å² in rutile, anatase and SrTiO₃, which is about 3% of a permittivity of 100, and 30% of one of 1,000. Equivalent axes can differ by as much. Four cases were repeated whole on finer meshes, which moved their gaps by under 1%.", "In the first 63 repeats in Quantum ESPRESSO, with other potentials, PBEsol's 1/ε differed by a median 3%. Soft crystals differed more: KTaO₃'s permittivity was about 330 here and 2,500 there, and BaO's 109 and 75.", "The learned potential slightly favours polar forms. Of the first 135 cells that were searched again from another seed, two ended lower, by 1 and 4 meV per formula unit. "], "doubts": ["Some of these results are doubtful; see the notes after them."], "static_permittivity_normal_to_the_layers": {"r²SCAN+rVV10": 31.8, "PBEsol": 36.3, "LDA": 32.8}, "static_permittivity_along_a_b_c": {"r²SCAN+rVV10": [48.2, 48.2, 19.9], "PBEsol": [52.3, 52.3, 22.6], "LDA": [42.9, 42.9, 23.5]}, "mean_static_permittivity": {"r²SCAN+rVV10": 38.7, "PBEsol": 42.4, "LDA": 36.5}, "principal_static_permittivities": {"r²SCAN+rVV10": [19.9, 31.8, 64.6], "PBEsol": [22.6, 36.3, 68.4], "LDA": [23.5, 32.8, 53.0]}, "optical_permittivity_along_a_b_c": {"PBEsol on the r²SCAN+rVV10 structure": [5.37, 5.37, 5.05], "PBEsol": [5.37, 5.37, 5.05], "LDA": [5.33, 5.33, 5.08]}, "normal to the layers": {"static_permittivity's_numerical_range": {"r²SCAN+rVV10": [31.2, 32.4], "PBEsol": [35.5, 37.2], "LDA": [32.2, 33.5]}, "permittivity_between_fields_of_±1_MV_per_cm": {"r²SCAN+rVV10": 31.9, "PBEsol": 36.2, "LDA": 32.7}, "polarisation_gained_in_each_field_uC_per_cm2": {"r²SCAN+rVV10": [2.73, 2.73], "PBEsol": [3.12, 3.12], "LDA": [2.81, 2.81]}, "energy_stored_in_each_field_J_per_cm3": {"r²SCAN+rVV10": [1.37, 1.37], "PBEsol": [1.56, 1.56], "LDA": [1.4, 1.4]}}, "soft_mode_along_a_b_c_per_cm": {"r²SCAN+rVV10": [79, 79, 142], "PBEsol": [76, 76, 132], "LDA": [82, 82, 138]}, "its_share_of_the_ions'_permittivity": {"r²SCAN+rVV10": [0.16, 0.16, 0.18], "PBEsol": [0.15, 0.15, 0.27], "LDA": [0.11, 0.11, 0.22]}, "the_cell's_lowest_and_highest_optical_vibration_per_cm": {"PBEsol": [76, 761]}, "gap_eV": {"r²SCAN+rVV10": 2.77, "PBEsol": 2.25, "LDA": 2.41, "HSE06": 3.91, "dielectric-dependent hybrid": 4.08}, "dielectric-dependent_hybrid's_share_of_exact_exchange": 0.19, "space_group": {"r²SCAN+rVV10": "Pma2, with a polar distortion", "PBEsol": "Pma2, with a polar distortion", "LDA": "Pma2, with a polar distortion"}, "a_b_c_A": {"r²SCAN+rVV10": [4.04, 4.04, 4.114], "PBEsol": [4.033, 4.033, 4.109], "LDA": [4.001, 4.001, 4.059]}, "angles_deg": {"r²SCAN+rVV10": [90.0, 90.0, 90.0], "PBEsol": [90.0, 90.0, 90.0], "LDA": [90.0, 90.0, 90.0]}, "volume_per_formula_unit_A3": {"r²SCAN+rVV10": 67.15, "PBEsol": 66.85, "LDA": 64.98}, "mean_polar_shift_of_Ti_along_a_b_c_A": {"r²SCAN+rVV10": [0.0, 0.0, -0.166], "PBEsol": [0.0, 0.0, -0.168], "LDA": [0.0, 0.0, -0.147]}, "polarisation_of_the_ions'_shifts_by_formal_charges_uC_per_cm2": {"r²SCAN+rVV10": 12.2, "PBEsol": 12.6, "LDA": 11.1}, "mean_angle_at_the_anions_that_join_octahedra_deg": {"r²SCAN+rVV10": 176.5, "PBEsol": 176.4, "LDA": 176.8}, "what_explains_them_in_r²SCAN+rVV10": {"by_element": {"Ba": {"mean_bond_A": 2.872, "shortest_bond_A": 2.776, "coordination": 11.9, "largest_shift_A": 0.09, "mean_PBEsol_born_charge_along_a_b_c_e": [2.76, 2.76, 2.82]}, "Ti": {"mean_bond_A": 1.953, "shortest_bond_A": 1.822, "coordination": 5.2, "largest_shift_A": 0.17, "mean_PBEsol_born_charge_along_a_b_c_e": [6.18, 6.18, 5.32]}, "Sn": {"mean_bond_A": 2.059, "shortest_bond_A": 2.051, "coordination": 6.0, "largest_shift_A": 0.05, "mean_PBEsol_born_charge_along_a_b_c_e": [4.87, 4.87, 4.48]}, "O": {"largest_shift_A": 0.08, "mean_PBEsol_born_charge_along_a_b_c_e": [-2.76, -2.76, -2.57]}}, "framework's_bonds": {"ideal": 48, "lost": 0, "new": 0}, "valence_edge": {"over_the_mean_potential_at_the_oxygen_cores_eV": 122.09, "elements'_shares": {"O": 0.99}}, "conduction_edge": {"over_the_mean_potential_at_the_oxygen_cores_eV": 124.86, "elements'_shares": {"Ti": 0.6, "Sn": 0.2, "O": 0.19}}}, "changes": {"from": "perovskite BaTiO₃, stress-free", "1000 over the mean static permittivity": {"r²SCAN+rVV10": 5.3, "PBEsol": 5.7, "LDA": 16.2, "methods_agree_on_the_sign": "yes"}, "the gap, in eV": {"r²SCAN+rVV10": 0.02, "PBEsol": -0.07, "LDA": 0.28, "HSE06": 0.04, "dielectric-dependent hybrid": 0.2, "methods_agree_on_the_sign": "no"}}, "r²SCAN+rVV10_structure": {"cell_A": [[4.039, -4.039, 0.0], [0.0, 0.0, 8.227], [-8.083, -8.083, 0.0]], "fractional_positions": {"Ba": "0.5000 0.9946 0.7538; 0.5000 0.4946 0.7538; 0.0000 0.9987 0.5032; 0.0000 0.4987 0.5032; 0.5000 0.9987 0.2468; 0.5000 0.4987 0.2468; 0.0000 0.9946 0.9962; 0.0000 0.4946 0.9962", "Ti": "0.0000 0.2336 0.7531; 0.0000 0.7336 0.7531; 0.5000 0.2336 0.9969; 0.5000 0.7336 0.9969", "Sn": "0.5000 0.2502 0.5038; 0.5000 0.7502 0.5038; 0.0000 0.2502 0.2462; 0.0000 0.7502 0.2462", "O": "0.0000 0.0122 0.7537; 0.2500 0.2537 0.8750; 0.0000 0.5122 0.7537; 0.2500 0.7537 0.8750; 0.7500 0.2537 0.8750; 0.7500 0.7537 0.8750; 0.5000 0.0006 0.5041; 0.2421 0.2530 0.6311; 0.7579 0.2530 0.6311; 0.5000 0.5006 0.5041; 0.2421 0.7530 0.6311; 0.7579 0.7530 0.6311; 0.0000 0.0006 0.2459; 0.2500 0.2505 0.3750; 0.0000 0.5006 0.2459; 0.2500 0.7505 0.3750; 0.7500 0.2505 0.3750; 0.7500 0.7505 0.3750; 0.5000 0.0122 0.9963; 0.2579 0.2530 0.1189; 0.7421 0.2530 0.1189; 0.5000 0.5122 0.9963; 0.2579 0.7530 0.1189; 0.7421 0.7530 0.1189"}}, "notes_on_the_results": {"doubts": ["In r²SCAN+rVV10, PBEsol and the LDA the cell is polar, so its permittivity may be a frozen ferroelectric's, and far from that at room temperature."]}, "run_times": ["a search with the learned potential PET-MAD, 3 runs (20 to 40 atoms): 73 to 174 s each on 16 vCPUs (AMD EPYC).", "PBEsol relaxation in VASP, 3 runs (40 atoms): 246 to 470 s each on 32 vCPUs (AMD EPYC).", "PBEsol forces on displaced atoms in VASP, 3 runs (40 atoms): 1,978 to 2,549 s each on 32 vCPUs (AMD EPYC).", "r²SCAN+rVV10 relaxation in VASP (40 atoms): 2,003 s on 32 vCPUs (AMD EPYC).", "PBEsol permittivity and Born charges by perturbation theory in VASP, 2 runs (40 atoms): 2,336 to 3,134 s each on 32 vCPUs (AMD EPYC).", "r²SCAN+rVV10 forces on displaced atoms in VASP, 4 runs (40 atoms): 917 to 1,410 s each on 32 vCPUs (AMD EPYC, Intel Xeon).", "r²SCAN+rVV10 relaxation under constant forces in VASP (40 atoms): 996 s on 32 vCPUs (AMD EPYC).", "r²SCAN+rVV10 levels on a fine mesh in VASP (40 atoms): 510 s on 32 vCPUs (AMD EPYC).", "PBEsol relaxation under constant forces in VASP (40 atoms): 228 s on 32 vCPUs (Intel Xeon).", "PBEsol levels on a fine mesh in VASP, 2 runs (40 atoms): 331 to 453 s each on 32 vCPUs (AMD EPYC).", "LDA relaxation in VASP (40 atoms): 436 s on 32 vCPUs (AMD EPYC).", "LDA forces on displaced atoms in VASP, 3 runs (40 atoms): 349 to 1,443 s each on 32 vCPUs (AMD EPYC).", "LDA permittivity and Born charges by perturbation theory in VASP (40 atoms): 3,039 s on 32 vCPUs (Intel Xeon).", "LDA relaxation under constant forces in VASP (40 atoms): 487 s on 32 vCPUs (AMD EPYC).", "LDA levels on a fine mesh in VASP (40 atoms): 573 s on 32 vCPUs (AMD EPYC).", "HSE06 single point in VASP, 3 runs (20 to 40 atoms): 410 to 648 s each on 32 vCPUs (AMD EPYC).", "dielectric-dependent hybrid single point in VASP (40 atoms): 859 s on 32 vCPUs (AMD EPYC).", "PBEsol relaxation in VASP, 7 runs (20 atoms): 140 to 409 s each on 16 vCPUs (AMD EPYC, Intel Xeon).", "PBEsol forces on displaced atoms in VASP, 4 runs (20 atoms): 578 to 845 s each on 16 vCPUs (AMD EPYC).", "r²SCAN+rVV10 relaxation in VASP, 2 runs (20 atoms): 628 to 1,662 s each on 16 vCPUs (AMD EPYC).", "PBEsol permittivity and Born charges by perturbation theory in VASP, 2 runs (20 atoms): 1,086 to 1,120 s each on 16 vCPUs (AMD EPYC, Intel Xeon).", "r²SCAN+rVV10 forces on displaced atoms in VASP, 4 runs (20 atoms): 716 to 1,218 s each on 16 vCPUs (AMD EPYC).", "LDA relaxation in VASP, 2 runs (20 atoms): 174 to 349 s each on 16 vCPUs (AMD EPYC, Intel Xeon).", "LDA forces on displaced atoms in VASP, 2 runs (20 atoms): 438 to 547 s each on 16 vCPUs (AMD EPYC).", "PBEsol levels on a fine mesh in VASP, 2 runs (20 atoms): 127 to 291 s each on 16 vCPUs (AMD EPYC, Intel Xeon)."]}